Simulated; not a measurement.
{"formula": "Ti3NbV2(PO4)6", "space_group": "R3", "property": "magnetic ground state among collinear orders", "method": {"name": "r²SCAN+U (U = 1.4 eV on Ti and 1 eV on V)", "program": "dft", "known_error": "On oxides and halides with a U in our tests, it told rightly whether a magnet has a net moment or is an antiferromagnet in 158 of 184, missed measured ordered moments by 0.3 μB on average, and gave an order to 10 of 11 that really have none. Its competing phases and elements may have used any of our builds. Put on one zero, their energies agreed within 0.13 meV per atom in nine of ten, but about one magnetic run in fifty ended in another state."}, "notes": ["The moments are spins alone, and a site's is that within a sphere whose radius is about 0.4 of its atom's shortest bond.", "A label such as Ti1 counts that element's sites, in the structure's order.", "In our tests on oxides, the gap in r²SCAN with a U missed measured ones by 0.5 eV on average, and was about as often too wide as too narrow."], "caution": "Some of these results are doubtful; see the notes after them.", "values": {"magnetic_order": "antiferromagnetic", "kind_of_order_is_decided_in_this_method": false, "net_moment_μB_per_formula_unit": 0.0, "site_moments_μB": {"Ti1": [0.68, -0.68], "Ti2": [0.7, -0.7], "Ti3": [0.63, -0.63], "Nb": [0.03, -0.03], "V1": [2.33, -2.33], "V2": [2.29, -2.29]}, "list_of_orders_from_another_structure_or_filling": [{"order": "spins opposed in all of the Ti2–V1 pairs at 2.96 Å, none of the Ti1–Ti2 pairs at 4.39 Å, 1/3 of the Ti3–V2 pairs at 5.04 Å and 2/3 of the Ti1–V1 pairs at 5.04 Å (0.3 to 0.7 μB on Ti)", "energy_meV_per_magnetic_atom": -17.8}, {"order": "spins opposed in all of the Ti2–V1 pairs at 2.96 Å, none of the Ti1–Ti2 pairs at 4.39 Å, all of the Ti3–V2 pairs at 5.04 Å and none of the Ti1–V1 pairs at 5.04 Å (0.3 to 0.7 μB on Ti)", "energy_meV_per_magnetic_atom": -17.7}, {"order": "spins opposed in all of the Ti2–V1 pairs at 2.96 Å, none of the Ti1–Ti2 pairs at 4.39 Å, 1/3 of the Ti3–V2 pairs at 5.04 Å and 1/3 of the Ti1–V1 pairs at 5.04 Å (0.4 to 0.7 μB on Ti)", "energy_meV_per_magnetic_atom": -13.4}, {"order": "Ti opposed to V (spins opposed in all of the Ti2–V1 pairs at 2.96 Å, none of the Ti1–Ti2 pairs at 4.39 Å, all of the Ti3–V2 pairs at 5.04 Å and all of the Ti1–V1 pairs at 5.04 Å) (0.4 to 0.7 μB on Ti)", "energy_meV_per_magnetic_atom": -13.3}, {"order": "parallel spins on Ti1, Ti2, Ti3, V1 and V2 with Nb opposed (0.4 to 0.7 μB on Ti)", "energy_meV_per_magnetic_atom": 0}, {"order": "the ground state's order (spins opposed in all of the Ti2–V1 pairs at 2.96 Å, all of the Ti1–Ti2 pairs at 4.39 Å, 2/3 of the Ti3–V2 pairs at 5.04 Å and 1/3 of the Ti1–V1 pairs at 5.04 Å)", "energy_meV_per_magnetic_atom": 10.2}]}, "structure": {"cell": {"a": 8.713, "c": 20.667}, "sites": [["Ti", "3a", 0, 0, 0], ["Ti", "3a", 0, 0, 0.2133], ["Ti", "3a", 0, 0, 0.4976], ["Nb", "3a", 0, 0, 0.7119], ["V", "3a", 0, 0, 0.3564], ["V", "3a", 0, 0, 0.8581], ["P", "9b", -0.0004, 0.7029, 0.6033], ["P", "9b", 0.0008, 0.294, 0.1062], ["O", "9b", 0.01, 0.8166, 0.6639], ["O", "9b", -0.001, 0.2002, 0.1679], ["O", "9b", 0.0215, 0.8327, 0.2816], ["O", "9b", 0.0126, 0.18, 0.7786], ["O", "9b", 0.1417, 0.4616, 0.7121], ["O", "9b", 0.1397, 0.6744, 0.2106], ["O", "9b", 0.1647, 0.6834, 0.5987], ["O", "9b", 0.1633, 0.4808, 0.0984]], "relaxed_in": "r²SCAN+U (U = 1.4 eV on Ti and 1 eV on V)", "starting_structure": "a calculated one from the Materials Project"}, "ground_state": {"method": "r²SCAN+U", "program": "dft", "energy_above_hull_meV_per_atom": 23}, "notes_on_the_results": {"notes": ["By their coarse meshes of k-points, the list's energies can be several meV off.", "The runs in the list of orders had another structure, spin state or filling of the orbitals than the ground state, so their energies don't measure the coupling of its spins.", "The magnetic order is undecided, since the states that were compared may fill their orbitals differently. The values are for the one that ends lowest. Spins are opposed in all of the Ti3–V1 pairs at 2.92 Å and in all of the Ti1–V2 pairs at 2.93 Å. The spins form alternating (101) layers, 1.0 to 2.6 Å apart.", "This is the lowest state found from 18 collinear starts. The list's distances and energies, per Ti or V atom, are from rougher runs with fewer k-points, on the structure to which parallel spins first relaxed. With the two compared states relaxed and with the full k-points, this state lies 42 meV per Ti or V atom below parallel spins. The order that is lowest in the list ends 3.9 meV per Ti or V atom above this one. It seems to lack the change of structure that this one has. So that difference may be no coupling of the spins, and the pattern of the opposed spins is in doubt. The list leaves out further states, from +0.2 up. In the list, the states at −13.4, −13.3 and +10.2 are metals.", "This order ends lower than in the list, after a relaxation that shifts atoms by up to 0.13 Å.", "This order drops a symmetry axis through the Ti ions, whose partly filled d level can then take a filling of its orbitals that parallel spins may have missed. So its difference from parallel spins may not be a coupling of the spins, and the order is in doubt.", "Parallel spins gain 21 meV per Ti or V atom by a distortion that changes the crystal's symmetry, to which an opposed order led, and the comparison allows for that.", "The electrons with a U may settle in several states, and this is the lowest that a search found in this cell."]}}